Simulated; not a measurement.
{"formula": "La3MgIn2", "space_group": "P4/mmm", "property": "Bader charges", "method": {"name": "r²SCAN, with Bader's analysis of the density", "program": "our DFT code", "known_error": "In our tests on over 100 crystals, our DFT code's and VASP's mean charges of an element differed by 0.01 e in the median, and by about 0.3 e at most, in perchlorates, where our DFT code's match a calculation with all the electrons."}, "notes": ["Sites are numbered by element in the order of the structure's list, and are given only where an element's atoms differ by 0.05 e or more.", "A Bader charge is not an oxidation state: in a salt it's usually smaller, and in an alloy it also counts how the atoms share the space.", "Our own script averages the atoms' charges, and gives any maximum of the density on a bond between two like atoms of a non-metal or metalloid to those atoms.", "Electrons between the atoms, as in an electride, count as an atom's unless the density has a maximum there."], "caution": "The crystal's structure or ground state is in some doubt; see the notes after the results.", "structure": {"cell": {"a": 3.936, "c": 12.13}, "sites": [["La", "1a", 0, 0, 0], ["La", "2g", 0, 0, 0.3312], ["Mg", "1d", 0.5, 0.5, 0.5], ["In", "2h", 0.5, 0.5, 0.1712]], "relaxed_in": "r²SCAN", "starting_structure": "a calculated one from the Alexandria database"}, "values": {"mean_charges_e": {"La": 1.07, "Mg": -0.54, "In": -1.34}, "charges_of_unlike_sites_e": {"La1": 1.21, "La2": 1.0}, "mean_basin_volumes_Å3": {"La": 28.2, "Mg": 29.1, "In": 37.2}}, "ground_state": {"method": "r²SCAN", "program": "our DFT code", "energy_above_hull_meV_per_atom": 51, "magnetic_order": "ferromagnetic", "kind_of_order_is_decided_in_this_method": false}, "notes_on_the_results": {"notes": ["The remaining notes are on the crystal's structure and ground state.", "Another structure of this formula, one from Alexandria in space group P-3m1, lies 23 meV per atom below the crystal.", "The magnetic order is undecided, since the lowest states are too close to rank with confidence. DFT often gives a metal weak moments that the real one lacks, so this one's may not be real."]}, "run_times": {"this_property": ["Our DFT code, r²SCAN single point with Bader charges (6 atoms, 486 k-points, spin-polarised): 62 s on 4 vCPUs (AMD EPYC)."]}}